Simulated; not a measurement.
{"formula": "Rb2BaNpO5", "space_group": "Immm", "property": "Mössbauer parameters", "of": {"nucleus": "237Np"}, "method": {"name": "r²SCAN", "program": "dft", "known_error": "In our tests its isomer shifts missed 6 measured ones by 6 mm/s on average, of a range of 92."}, "notes": ["The parameters are for atoms at rest. They are calculated with harder PAW data than usual. Velocities are for the γ ray of 59.54 keV. They are calculated without the U, on the structure and in the magnetic order that r²SCAN+U gave. The coupling is eQVzz, for the ground level's tabulated quadrupole moment Q of +3886 mb (Stone, IAEA, INDC(NDS)-0833, 2021).", "The isomer shift is against NpAl₂, from the density at the nucleus by a straight line that is fitted to the measured shifts of 6 sites. So few sites, of which only one is in a metal, make the known error itself unsure. The one of Np(VI) was missed by 16 mm/s when it was left out of the fit. We haven't compared this nucleus's calculated couplings with measured ones.", "Spin–orbit coupling is left out, which can move the gradients at and beside Np. In our tests it moved some heavy elements' by next to nothing, and Bi's in Bi₂Se₃ by over half.", "The gradients are those of the magnetic state, whose order, uneven filling of the orbitals or slight distortion can give a site a gradient or an asymmetry that the structure's symmetry forbids.", "The line was fitted to shifts from −57 to +35 mm/s, so one outside that range may be further off.", "The remaining notes are on the crystal's structure and ground state.", "The ground state's moments on neptunium are the spins alone, without the orbital moments that spin–orbit coupling brings. The real moments on neptunium, and their order, may be quite different, or they may vanish.", "With spin–orbit coupling a gap in r²SCAN+U is usually too narrow, so it needn't be nearer the real one than the gap without.", "r²SCAN+U can choose the wrong magnetic order, or give one to a crystal that really has none."], "caution": "The crystal's structure or ground state is in some doubt; see the notes after the results.", "structure": {"cell": {"a": 4.274, "b": 6.085, "c": 13.387}, "sites": [["Rb", "4i", 0, 0, 0.2795], ["Ba", "2b", 0, 0.5, 0.5], ["Np", "2d", 0.5, 0, 0.5], ["O", "2c", 0.5, 0.5, 0], ["O", "8l", 0, 0.2597, 0.1046]], "relaxed_in": "r²SCAN+U (U = 1 eV on Np)", "starting_structure": "a calculated one from the Alexandria database"}, "values": {"sites": {"Np": {"isomer_shift_mm_per_s": -62, "quadrupole_coupling_mm_per_s": null}}}, "ground_state": {"method": "r²SCAN+U", "program": "dft", "energy_above_hull_meV_per_atom": 4, "magnetic_order": "antiferromagnetic"}, "notes_on_the_results": {"notes": ["At Np the calculation gives a quadrupole coupling eQVzz of −34.39 mm/s, from Vzz = −17.6 along a (towards a neighbouring O) and η = 0.90, with Vzz in 10²¹ V/m².", "No quadrupole coupling is given as a value, since the f shell may be partly filled, and this calculation can't be relied on for which of its orbitals are filled.", "No hyperfine field is given, since at Np it usually comes mostly from the 5f electrons' orbital moment, which needs spin–orbit coupling.", "The remaining notes are on the crystal's structure and ground state.", "The electrons with a U may settle in several states, and this is the lowest that a search found in this cell."]}, "run_times": {"this_property": ["r²SCAN single point (18 atoms, 3×3×3 k-mesh, spin-polarised): 40 s on 4 vCPUs (Intel Xeon).", "r²SCAN single point (18 atoms, 5×5×5 k-mesh, spin-polarised): 33 s on 16 vCPUs (AMD EPYC).", "r²SCAN single point with electric field gradients (18 atoms, 5×5×5 k-mesh, spin-polarised, 800 eV cutoff): 1.9 min on 16 vCPUs (Intel Xeon).", "Together these used 42 vCPU-minutes."]}}